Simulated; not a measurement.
{"formula": "SnS2", "space_group": "R-3m", "property": "core-level shift in X-ray photoemission", "of": {"line": "S 2p", "reference": "2H-TaS₂, in space group 194"}, "method": {"name": "r²SCAN without spin–orbit coupling, with a core electron taken out of one atom in a supercell of 144 atoms, and the valence electrons relaxed (ΔSCF). Our own script subtracts the reference crystal's result", "program": "VASP 6.6.1, with our DFT code and pydefect 0.10.1 for a charged supercell's images", "known_error": "In our tests on 31 lines of mostly covalent crystals with a gap and no oxygen or halogen, it missed the measured shifts by 0.3 eV on average, usually too high, and by about 0.9 in diamond, AlN and ZnS, while in ionic oxides most shifts were about 1 eV too high."}, "notes": ["The hole leaves the supercell charged. The screening part includes a correction of +0.19 eV for its periodic images, with the electrons' permittivity of 5.1 to 7.5 that our DFT code gives in r²SCAN.", "Counted from the valence band's top, as the known error's measurements of such crystals are too, a shift tells as much of that top as of the atom's charge. Counted from the Fermi level, as most spectra are, the line would lie higher by up to that top's real distance from the conduction band. The top is r²SCAN's, whose error differs between kinds of state, so a small shift between two crystals with unlike tops may be the functional's.", "The sites of S are numbered as the structure lists them, and a value without a site is the mean over its atoms.", "A positive shift is a higher binding energy than the reference's. The initial-state part is from the level's depth in the ground state, and the screening part is positive where the hole is screened less well than in the reference. Satellites, vibrations and surfaces are left out.", "The level's depth is from the crystal's own cell, and the screening part from two runs of the supercell with the same settings, with the hole and without. There the hole's atom is a species of its own, and the others may have softer PAW files.", "The reference was calculated at its measured structure.", "The remaining notes are on the crystal's structure and ground state.", "The gap in r²SCAN+rVV10 is typically 20 to 30% too narrow, by our tests."], "structure": {"cell": {"a": 3.661, "c": 53.699}, "sites": [["Sn", "3a", 0, 0, 0], ["Sn", "6c", 0, 0, 0.4445], ["S", "6c", 0, 0, 0.1385], ["S", "6c", 0, 0, 0.2494], ["S", "6c", 0, 0, 0.3606]], "relaxed_in": "r²SCAN+rVV10", "starting_structure": "a calculated one from the Materials Cloud three-dimensional crystals database, as copied in the data set Massive Atomic Diversity"}, "values": {"binding_energy_from_the_valence_band_top_eV": 160.24, "binding_energy_shift_eV": -0.57, "initial_state_part_eV": -0.86, "screening_part_eV": 0.29, "binding_energy_from_the_valence_band_top_by_site_eV": {"S1": 160.24, "S2": 160.25, "S3": 160.24}, "binding_energy_shift_by_site_eV": {"S1": -0.57, "S2": -0.56, "S3": -0.57}, "initial_state_part_by_site_eV": {"S1": -0.86, "S2": -0.85, "S3": -0.86}, "screening_part_by_site_eV": {"S1": 0.29, "S2": 0.29, "S3": 0.29}, "counted_from": "the valence band's top", "reference_counted_from": "the Fermi level"}, "ground_state": {"method": "r²SCAN+rVV10", "program": "our DFT code", "energy_above_hull_meV_per_atom": 0, "magnetic_order": "none"}, "run_times": {"this_property": ["Our DFT code, r²SCAN DFPT permittivity and Born charges with their ground state (9 atoms, 121 k-points, further k-points of its own for the field's response): 15 s on 16 vCPUs (AMD EPYC).", "pydefect, image-charge correction: 2 s on 4 vCPUs (AMD EPYC).", "Its runs, timed or not, include those on its reference."]}}